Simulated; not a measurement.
{"formula": "GeSi2O6", "space_group": "C2/c", "property": "point defect", "of": {"defect": "Ge on Si's site"}, "method": {"name": "r²SCAN supercell at one k-point, searched from several starting structures in PBEsol, corrected for its size, and set against HSE06's band edges", "program": "VASP 6.6.1, with our DFT code for the band edges and the permittivity, and pydefect 0.10.1 for the correction"}, "notes": ["Charges from +2 to −2 were calculated, in a supercell of 72 atoms whose images lie 10.5 Å apart. There, at one mean-value k-point, away from Γ, VASP relaxed 19 defect structures with PBEsol, and then, with r²SCAN, the best at each charge that the defect held. A relaxation stops, often at its first step in the second functional, once it is predicted to gain under 4 meV more in the first or 8 meV in the second, and that gain is counted. One that runs out of steps may have up to 50 meV left. The size correction (after Kumagai and Oba) uses a static permittivity of 3.7 to 5.1 by axis.", "O₂ is taken as no richer than at 1000 K and 1 bar, and all else is at 0 K.", "An electron that might trap itself beside it wasn't sought. Only the nearest neighbours are listed, so longer bonds may be left out. HSE06 often makes so wide a gap too narrow, by a few tenths of an eV or, in the widest, by over 2 eV, so levels may lie further from one edge or both than is given, and one just inside the true gap may be missed. The edges' error also passes into the formation energies of charged states, and of those with a shallow or localised carrier.", "The remaining notes are on the crystal's structure and ground state.", "The gap in r²SCAN is typically 20 to 30% too narrow, by our tests."], "caution": "Some of these results are doubtful; see the notes after them.", "structure": {"cell": {"a": 10.458, "b": 10.718, "c": 5.202, "beta": 120.38}, "sites": [["Ge", "4e", 0, 0.2088, 0.25], ["Si", "8f", 0.2117, 0.4201, 0.2928], ["O", "8f", 0.1145, 0.1161, 0.5543], ["O", "8f", 0.1092, 0.297, 0.1539], ["O", "8f", 0.1745, 0.4807, 0.5319]], "relaxed_in": "r²SCAN", "starting_structure": "a calculated one from the Alexandria database"}, "values": {"host_band_gap_eV": 6.63, "stable_charges": [0], "further_charges_may_be_stable": true, "transition_levels": [], "formation_energy_with_fermi_level_at_valence_band_top_eV": {"0": 0.43}, "formation_energy_with_fermi_level_in_mid_gap_eV": 0.43, "growth_for_these_energies": {"favours_the_defect": "most", "chemical_potentials_from_elements_at_0_K_eV": {"Ge": -3.25, "Si": -6.86}, "in_equilibrium_with": ["the phases into which the crystal would decompose, in its place", "solid GeO₂ from the Materials Project", "solid SiO₂ from the Materials Project"]}}, "ground_state": {"method": "r²SCAN", "program": "our DFT code", "energy_above_hull_meV_per_atom": 42, "magnetic_order": "none"}, "notes_on_the_results": {"notes": ["Aligned by the mean electrostatic potential, HSE06's valence-band top lies 0.87 eV below r²SCAN's, and its conduction-band bottom 0.35 eV above r²SCAN's, whose gap is 5.41 eV with the supercell's settings. Unless it is said below, a deep level stays put while those edges move, so its depth changes by that edge's shift.", "At a charge of 0, it has 4 O at 1.75 Å, where Si had 4 O at 1.62 Å. At a charge of −2, it has 3 O at 1.86 to 1.94 Å, where Si had 4 O at 1.62 Å (of which 1 O is now 2.62 Å away), and lies 0.5 Å off the site, and one O atom has moved 1.4 Å away from the defect's site. At a charge of +1 the defect has the localised hole. 81% of its orbital is on one O, with 7% on another O nearby. The first O's 2 bonds to Ge, of 1.76 Å, lengthen by 0.12 Å.", "These energies put the crystal 42 meV per atom above its competing phases of other formulas, so it is taken as level with them, which narrows the chemical potentials' range or fixes them.", "The following capture's numbers are only for information, and aren't settled, since the energy of one of its two charges isn't. At a charge of +1 the defect can capture an electron from the conduction-band bottom, which frees 5.98 eV. The atoms then move, by 2.4 amu^½ Å in mass-weighted distance, and give 1.36 eV to phonons, so the emission peaks at 4.62 eV. Of that relaxation, 0.36 eV is the correction for the cell's size, mostly for the ions' polarisation beyond it. The motion and its forces are only those within the cell. By the forces that set off that motion, the phonons' mean energy is 69 meV, and so the Huang–Rhys factor is 20. That makes the band 0.72 eV wide at half its height in the cold, and 0.77 eV at 300 K. The two states' parabolas cross 3.9 eV up, which is the classical barrier to capture without light. Any error in HSE06's gap passes into these energies.", "At a charge of −2, but for the move of the conduction-band bottom to HSE06's, electrons are bound hardly more deeply than in the perfect crystal, if at all, and may lie on the host. So that charge isn't counted. A hole traps itself beside it by 0.65 eV, and in the perfect crystal by 0.71 eV, so the defect hardly binds it, and the energy and levels at a charge of +1 aren't counted. Whether a charge more negative than 0 is stable isn't known, since that turns on an energy that this method can't give.", "These numbers aren't settled, and are only for information. With the Fermi level at the valence-band top, the formation energy came out at 3.08 eV at a charge of +2, −0.22 eV at +1, 7.34 eV at −1 and 12.52 eV at −2. A localised carrier's energy is from an orbital of the distorted cell without it, and moves with its band edge from r²SCAN to HSE06. Counted from the valence-band top, the runs put the level (+1/0) at 0.65 eV and the level (0/−2) at 6.05 eV.", "The remaining notes are on the crystal's structure and ground state.", "The crystal's relaxation moved far from the starting structure."], "on_the_method": {"known_error": "This sort of defect wasn't checked systematically, but donors' levels deeper than 0.1 eV were 0.4 eV from measured ones on average, and anion vacancies' 0.6 eV; formation energies were 0.5 eV off for Schottky and Frenkel pairs, nearly all in halides, and a like calculation of neutral oxygen vacancies was 0.8 eV off."}}, "run_times": {"this_property": ["Our DFT code, r²SCAN single point (18 atoms, 45 k-points): 8 s on 4 vCPUs (Intel Xeon 6975P-C).", "Our DFT code, HSE06 single point (18 atoms, 24 k-points): 36 s on 16 vCPUs (AMD EPYC).", "Our DFT code, r²SCAN single point with band energies (18 atoms, 90 k-points, bands at 4 k-points): 16 s on 4 vCPUs (AMD EPYC).", "Our DFT code, r²SCAN DFPT Γ-point phonons, permittivity and Born charges with their ground state (18 atoms, 45 k-points, further k-points of its own for the field's response): 29 s on 16 vCPUs (AMD EPYC).", "pydefect, finite-size charge corrections, 22 runs: 2 to 7 s each on 4 vCPUs (Intel Xeon), summing to 60 s.", "Its runs, timed or not, include those on the perfect crystal, and any on an element, but not those behind its hull of competing phases."]}}